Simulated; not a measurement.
{"formula": "Ag2GeS3", "space_group": "Cmc2_1", "property": "point defect", "of": {"defect": "S vacancy", "site": ["S", "8b", 0.1565, 0.1956, 0.3889]}, "method": {"name": "HSE06 supercell at one k-point, with the atoms held where r²SCAN left them after a search in PBEsol, and corrected for its size", "program": "VASP 6.6.1, with our DFT code for the band gap and the permittivities, and pydefect 0.10.1 for the correction", "known_error": "Seven anion vacancies' levels were 0.5 eV from measured ones on average."}, "notes": ["VASP then ran HSE06 on one of the defect's structures and on the perfect cell, with the atoms held. Those are the states that were stable in r²SCAN or might become so, and the hybrid hasn't tested any other charge. The valence-band top is the perfect cell's highest level, moved by r²SCAN's step from its k-point to the true top, and the gap of 1.6 eV is HSE06's by our DFT code.", "The remaining notes are on the crystal's structure and ground state.", "r²SCAN puts Cu's and Ag's filled d levels too high, so such a compound's gap is typically 0.6 to 1.1 eV too narrow, and can close."], "caution": "Some of these results are doubtful; see the notes after them.", "values": {"host_band_gap_eV": 1.64, "stable_charges": [0], "further_charges_may_be_stable": true, "transition_levels": []}, "structure": {"cell": {"a": 11.814, "b": 7.04, "c": 6.451}, "sites": [["Ag", "8b", 0.1549, 0.1475, 0], ["Ge", "4a", 0, 0.3407, 0.4713], ["S", "4a", 0, 0.3592, 0.8348], ["S", "8b", 0.1565, 0.1956, 0.3889]], "relaxed_in": "r²SCAN", "starting_structure": "a calculated one from the Materials Project"}, "ground_state": {"method": "r²SCAN", "program": "our DFT code", "energy_above_hull_meV_per_atom": 5, "magnetic_order": "none"}, "notes_on_the_results": {"notes": ["Charges from +2 to 0 were calculated, in a supercell of 48 atoms whose images lie 9.5 Å apart. There, at one mean-value k-point, away from Γ, VASP relaxed seven defect structures with PBEsol, and then, with r²SCAN, the best at each charge that the defect held. A relaxation stops, often at its first step in the second functional, once it is predicted to gain under 4 meV more in the first or 8 meV in the second, and that gain is counted. One that runs out of steps may have up to 50 meV left. The size correction (after Kumagai and Oba) uses a static permittivity of 9.7 to 11.6 by axis. Of two sites it is on the one that is lowest at a charge of +2, by 0.69 eV in PBEsol. Its other charges were started only there, and on another site its levels may differ.", "The defect is neutral at every Fermi level, with no level found in the gap. No positive state was found to be stable in the gap. No negative state was found to be stable in the gap.", "Counting from the valence-band top, the study from r²SCAN's energies, in the same gap, has no level in the gap.", "At a charge of 0, its nearest Ge (at first 2.18 Å away) moves about 0.45 Å inwards, and its 3 nearest Ag (at first 2.52 to 2.59 Å away) move by 0.5 to 0.8 Å outwards.", "No run was made at a negative charge, since the search stops where PBEsol shows no level of the defect's own for more electrons, so such a state isn't ruled out.", "The remaining notes are on the crystal's structure and ground state.", "The crystal lies 5 meV per atom above another structure of this formula, one from our own calculations in space group Cc."]}, "run_times": {"this_property": ["Our DFT code, r²SCAN single point (12 atoms, 36 k-points): 9 s on 4 vCPUs (AMD EPYC).", "Our DFT code, HSE06 single point with band energies (12 atoms, 64 k-points, bands at 1 k-point): 72 s on 16 vCPUs (AMD EPYC).", "Our DFT code, r²SCAN single point with band energies (12 atoms, 105 k-points, bands at 4 k-points): 18 s on 4 vCPUs (AMD EPYC).", "Our DFT code, r²SCAN DFPT Γ-point phonons, permittivity and Born charges with their ground state (12 atoms, 96 k-points, further k-points of its own for the field's response): 1.7 min on 16 vCPUs (AMD EPYC).", "pydefect, finite-size charge corrections, 4 runs: 2 s each on 4 vCPUs (Intel Xeon), summing to 8 s.", "Its runs, timed or not, include those on the perfect crystal, and the semilocal search for the defect's structures."]}}